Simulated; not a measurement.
{"formula": "C26H26Cd2N4O10", "space_group": "P-1", "property": "refractive index and optical absorption", "method": {"name": "r²SCAN+rVV10 by independent particles, moved to HSE06's gap, without excitons, local fields, phonons or spin–orbit coupling", "program": "dft", "known_error": "In our tests on 54 crystals with direct gaps over 1.2 eV, it missed the refractive index measured below the gap by 3% on average, while Abbe numbers were about a quarter too high, and absorption near the edge was often only half the measured."}, "notes": ["Local fields would lower the index and the absorption most for light polarised perpendicular to its layers. In our tests on four layered semiconductors, that index less the one within the layers was 0.2 to 0.6 too high, so a large birefringence may be half the real one, and a small one many times too small or of the wrong sign.", "Coordinates of k are in the reciprocal axes of the conventional cell.", "The remaining notes are on the crystal's structure and ground state.", "The gap in r²SCAN+rVV10 is typically 20 to 30% too narrow, by our tests."], "values": {"refractive_index_at_long_wavelengths": 1.73, "electronic_permittivity": 2.99, "refractive_index_at_589_nm": 1.77, "refractive_index_at_589_nm_by_polarisation": {"at 49° from a": 1.61, "at 31° from b": 1.8, "at 40° from c": 1.88}, "birefringence_at_long_wavelengths": 0.238, "birefringence_at_589_nm": 0.264, "abbe_number": 27, "onset_of_direct_absorption_at_1_per_μm_eV": 4.37, "onset_above_band_gap_eV": 0.02, "onset_of_direct_absorption_at_10_per_μm_eV": 4.85, "direct_absorption_at_589_nm_per_μm": 0, "efficiency_of_an_ideal_solar_cell_0.5_μm_thick_by_direct_absorption_percent": 0.0}, "structure": {"cell": {"a": 8.297, "b": 9.079, "c": 10.054, "alpha": 70.39, "beta": 66.08, "gamma": 79.93}, "sites": [["N", "2i", 0.0456, 0.0111, 0.2219], ["N", "2i", 0.0869, 0.8155, 0.9172], ["H", "2i", 0.0659, 0.1561, 0.4814], ["H", "2i", 0.1272, 0.2463, 0.1197], ["H", "2i", 0.1213, 0.8629, 0.5493], ["H", "2i", 0.1067, 0.186, 0.7132], ["H", "2i", 0.1573, 0.5482, 0.5562], ["H", "2i", 0.2094, 0.8321, 0.2966], ["H", "2i", 0.2572, 0.0253, 0.2743], ["H", "2i", 0.2759, 0.9666, 0.8904], ["H", "2i", 0.4083, 0.901, 0.4535], ["H", "2i", 0.4769, 0.2063, 0.3404], ["H", "2i", 0.4806, 0.6689, 0.0632], ["H", "2i", 0.4952, 0.2224, 0.756], ["H", "2i", 0.4684, 0.3068, 0.1048], ["Cd", "2i", 0.176, 0.5874, 0.0474], ["C", "2i", 0.0408, 0.1605, 0.136], ["C", "2i", 0.0394, 0.923, 0.4829], ["C", "2i", 0.0867, 0.0639, 0.7744], ["C", "2i", 0.1522, 0.9447, 0.315], ["C", "2i", 0.1679, 0.9551, 0.8617], ["C", "2i", 0.2498, 0.459, 0.7997], ["C", "2i", 0.2462, 0.4548, 0.3067], ["C", "2i", 0.2543, 0.4514, 0.5532], ["C", "2i", 0.312, 0.3863, 0.4336], ["C", "2i", 0.3197, 0.3918, 0.6694], ["C", "2i", 0.4332, 0.2584, 0.4326], ["C", "2i", 0.4448, 0.2672, 0.6652], ["C", "2i", 0.4991, 0.1993, 0.548], ["O", "2i", 0.097, 0.5231, 0.8322], ["O", "2i", 0.1693, 0.5879, 0.2909], ["O", "2i", 0.273, 0.3756, 0.2155], ["O", "2i", 0.3458, 0.4505, 0.8734], ["O", "2i", 0.4341, 0.7177, 0.9828]], "relaxed_in": "r²SCAN+rVV10", "starting_structure": "a measured one from the Crystallography Open Database"}, "ground_state": {"method": "r²SCAN+rVV10", "program": "dft", "energy_above_hull_meV_per_atom": 151, "magnetic_order": "none"}, "notes_on_the_results": {"notes": ["Every transition is moved up by 0.82 eV, which makes the least direct gap 4.37 eV, as in HSE06. That is also its band gap, to within 0.02 eV.", "The transition across r²SCAN+rVV10's least direct gap, at a point near k = (0.32, 0.23, 0.19), is weak: its Kane energy 2|p|²/m is 0.04 eV, as a mean over polarisations. The first transition at that point whose mean Kane energy is 1 eV or more lies 0.94 eV higher.", "Some polarisation reaches 1 per μm at 4.37 eV, and at 4.86 eV all of them do, a spread of 0.50 eV. The first polarisation lies at 39° from b and the last at 18° from a, 86° apart. In between, the strongest absorption falls back to 0.09 per μm, at 4.69 eV.", "Up to 11 eV, the mean ε₂, smoothed by 0.1 eV, has peaks of 3.3 at 5.6 eV, 3.3 at 6.0 eV and 2.0 at 7.3 eV.", "The onsets share the error of HSE06's gap. In our tests on crystals other than halides to which it gave 4 to 6 eV, HSE06 missed 14 measured band gaps by 0.4 eV on average, nearly always too narrow, and 28 edges of absorption by as much, either way.", "The remaining notes are on the crystal's structure and ground state.", "Its volume ends 6% smaller than in the measured structure from which it began. The calculation leaves out thermal and zero-point expansion."]}, "run_times": {"this_property": ["HSE06 single point with band energies (68 atoms, 12 k-points, bands at 8 k-points): 32 s on 32 vCPUs (AMD EPYC).", "r²SCAN+rVV10 single point with independent-particle optics (68 atoms, 36 k-points, 285 bands, k·p interpolation between the k-points): 61 s on 16 vCPUs (AMD EPYC).", "r²SCAN+rVV10 single point with independent-particle optics (68 atoms, 36 k-points, 1 k-point for the optics, 101 empty bands): 47 s on 16 vCPUs (AMD EPYC).", "Together these used 46 vCPU-minutes."]}}